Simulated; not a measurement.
{"formula": "Bi2WO6", "space_group": "Aea2", "property": "relaxed structure and ground state", "method": {"name": "revPBE", "program": "dft", "in_general": "The crystal is relaxed with density functional theory in a plane-wave PAW code, using revPBE, a GGA functional, with spin. DFT starts from a learned potential's guess (PET-MAD or PET-OMat) where that lies near the starting structure, and from the starting structure too where the guess goes far. A few collinear magnetic orders are tried wherever a moment survives, and the relaxation keeps the starting symmetry unless such an order lowers it. All this is at 0 K, for perfectly ordered crystals, without zero-point energy, spin–orbit coupling, a Hubbard U or long-range dispersion forces.", "caveats": ["Spin–orbit coupling, which is left out, may narrow this gap. In our tests on 266 insulators with bismuth, pooled over methods from PBE and r²SCAN to hybrids and G₀W₀, it took 0.45 eV off the gap in the median, and up to 1.7."]}, "values": {"volume_Å3_per_atom": 15.32, "density_g_per_cm3": 8.41, "formation_energy_eV_per_atom": -1.562, "band_gap_eV": 2.69, "least_direct_gap_eV": 2.7, "magnetic_order": "none"}, "structure": {"cell": {"a": 5.654, "b": 17.007, "c": 5.735}, "sites": [["Bi", "8b", 0.0321, 0.175, 0], ["W", "4a", 0, 0, 0.4392], ["O", "8b", 0.0938, 0.1021, 0.3533], ["O", "8b", 0.2284, 0.2493, 0.7036], ["O", "8b", 0.2339, 0.4745, 0.1363]], "relaxed_in": "revPBE", "starting_structure": "a measured one from the Crystallography Open Database", "before_relaxation": {"space_group": "Pca2_1", "cell": {"a": 5.434, "b": 16.432, "c": 5.456}, "sites": [["Bi", "4a", 0.0141, 0.0747, 0], ["Bi", "4a", 0.0261, 0.5803, 0.488], ["W", "4a", 0.0016, 0.7512, 0.015], ["O", "4a", 0.045, 0.1388, 0.595], ["O", "4a", 0.071, 0.6435, 0.078], ["O", "4a", 0.205, 0.7651, 0.771], ["O", "4a", 0.212, 0.265, 0.848], ["O", "4a", 0.238, 0.999, 0.282], ["O", "4a", 0.241, 0.5032, 0.773]]}}, "measured": ["The calculation began from the structure of COD 2108252 (Okudera et al., Acta Crystallographica B, 2018, doi:10.1107/S2052520618006133)."], "notes_on_the_results": {"notes": ["Relaxed Bi₂WO₆: space group Aea2, 18 atoms in the primitive cell, 15.32 Å³ per atom, 8.41 g/cm³", "The crystal began in space group Pca2_1 with 36 atoms in the primitive cell, and ended within 0.03 Å of this higher symmetry.", "Neighbours: Bi has 6 O at 2.19 to 2.74 Å [1 more O at 3.15 Å]. W has 6 O (2 at 1.79, 2 at 1.88 and 2 at 2.34 Å) [WO₆ octahedron, uneven bonds, angles 78 to 102°]. O1 has 1 W at 1.88 Å and 2 Bi at 2.40 and 2.59 Å. O2 has 4 Bi (3 at 2.19 to 2.39 and 1 at 2.74 Å). O3 has 2 W at 1.79 and 2.34 Å (154° apart). The shortest Bi–Bi distance is 3.78 Å and Bi–W 3.90 Å.", "DFT ends in this structure both from the starting structure and from a learned potential's guess.", "Formation energy: −1.562 eV per atom, from rhombohedral Bi (space group R-3m), bcc W (space group Im-3m) and O₂ molecules.", "Magnetism: no moments survive from a start with parallel spins.", "Band gap (revPBE): 2.69 eV, indirect, from the zone-boundary point k = (0, 1, 0) to a point near k = (0.13, 1, 0). At their nearest, the two edges' k-points lie 0.15 Å⁻¹ apart. The least direct gap is 2.70 eV, at the zone-boundary point k = (0, 1, 0). Spin–orbit coupling, which is left out, may narrow this gap. In our tests on 266 insulators with bismuth, pooled over methods from PBE and r²SCAN to hybrids and G₀W₀, it took 0.45 eV off the gap in the median, and up to 1.7. Here k is in the reciprocal axes of the conventional cell."]}, "run_times": {"this_calculation": ["The learned potential PET-MAD, first guess at the structure, which DFT may not use (36 atoms): 10 s on 4 vCPUs (AMD EPYC).", "revPBE single point, 4 runs: from 14 s (18 atoms, 36 k-points, spin-polarised) to 49 s (36 atoms, 18 k-points, spin-polarised) on 4 vCPUs (AMD EPYC), summing to 2.2 min.", "revPBE relaxation, 3 runs (36 atoms): from 14 s (18 k-points, 4 steps) to 36 s (80 k-points, 2 steps) on 16 vCPUs, summing to 80 s.", "revPBE relaxation, 2 runs: 10 s (18 atoms, 36 k-points, 2 steps) and 63 s (36 atoms, 12 k-points, 9 steps) on 4 vCPUs (AMD EPYC).", "revPBE single point with band energies, 2 runs (18 atoms, 36 k-points): 10 s (bands at 11 k-points) and 40 s (bands at 63 k-points) on 4 vCPUs (AMD EPYC).", "Together these used 39 vCPU-minutes."]}}